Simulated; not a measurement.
{"formula": "La2Rh2Ga", "space_group": "Immm", "property": "orbital make-up of the electronic states", "method": {"name": "r²SCAN, with Löwdin's projections of the states", "program": "our DFT code", "known_error": "In our tests on 61 crystals, our DFT code and VASP agreed within 0.05 eV on a centre and 1 point on a share nine times in ten, but another choice of orbitals often changes a share by 10 to 60% of itself, and typically moves a centre by 0.1 eV, or by 0.3 for an early metal's d and 0.7 for a metal's p."}, "notes": ["Our DFT code projects the states on free atoms' orbitals, made orthogonal by Löwdin's method, and our own script averages over energy, so counts and shares are approximate.", "A shell's centre is the mean energy of the middle 80% of its filled states, over all its element's atoms, and its marks are the means around their 10% and 90% points. Its count includes its share of the bonds, so a formally empty shell has one too.", "Energies are from the Fermi level, and states are counted down to −12 eV, or −17 for La 5d, Ga 4s and Ga 4p. A shell may have gaps between its marks, so its centre is a mean and needn't be a level. Weight in a distant band can pull a mark far out, and the centre too.", "Densities of states are of both spins, and are converged to about 5%, except beside narrow peaks and in dips. Those at the Fermi level are averaged over about 0.1 eV, so beside a steep edge they take in its tail.", "The rest of the states lies in shells that aren't named, such as most elements' outer s, or in no orbital, as between the atoms. Most metals' empty p shells aren't projected on, so their neighbours' counts and shares take in part of that weight.", "The d shell of La is wide enough to take in part of the neighbours' states, so its weight in the filled states and at the Fermi level can be too high.", "The f shell of La is empty in the free atom, so its count is mixed in from other states, and its weight in the filled states and at the Fermi level depends much on the projection."], "caution": "The crystal's structure or ground state is in some doubt; see the notes after the results.", "structure": {"cell": {"a": 4.318, "b": 5.926, "c": 8.622}, "sites": [["La", "4i", 0, 0, 0.3004], ["Rh", "4g", 0, 0.248, 0], ["Ga", "2b", 0, 0.5, 0.5]], "relaxed_in": "r²SCAN", "starting_structure": "a calculated one from the Alexandria database"}, "values": {"filled_shells": {"La 5d": {"electrons_per_atom": 2.1, "centre_eV": -2.29, "lower_mark_eV": -5.0, "upper_mark_eV": -0.3}, "La 4f": {"electrons_per_atom": 0.2, "centre_eV": -1.79, "lower_mark_eV": -3.3, "upper_mark_eV": -0.2}, "Rh 4d": {"electrons_per_atom": 8.3, "centre_eV": -2.37, "lower_mark_eV": -3.5, "upper_mark_eV": -1.2}, "Ga 4s": {"electrons_per_atom": 1.2, "centre_eV": -6.74, "lower_mark_eV": -7.3, "upper_mark_eV": -2.9}, "Ga 4p": {"electrons_per_atom": 2.0, "centre_eV": -2.46, "lower_mark_eV": -4.0, "upper_mark_eV": -0.3}}, "states_at_the_fermi_level_per_eV_per_atom": 0.68, "mean_states_per_eV_per_atom_in_ranges_from_the_fermi_level": {"−1.5 to 0 eV": 0.72, "−0.3 to 0 eV": 0.75, "0 to 0.3 eV": 0.55, "0 to 1.5 eV": 0.75}, "shares_at_the_fermi_level_percent": {"La 5d": 37, "Rh 4d": 25, "Ga 4p": 21, "La 4f": 5, "Ga 4s": 1, "the rest": 10}, "states_at_the_fermi_level_per_eV_per_atom_of_its_element": {"La 5d": 0.63, "La 4f": 0.088, "Rh 4d": 0.42, "Ga 4s": 0.047, "Ga 4p": 0.72}}, "ground_state": {"method": "r²SCAN", "program": "our DFT code", "energy_above_hull_meV_per_atom": 29, "magnetic_order": "none"}, "notes_on_the_results": {"notes": ["Within 1.5 eV of the Fermi level the density of states, per eV and atom and averaged over about 0.1 eV, is highest (1.34) at the lower end of that range. Within 1.5 eV of the Fermi level it is lowest (0.45) at −0.85 eV.", "The remaining notes are on the crystal's structure and ground state.", "Another structure of this formula, one from Alexandria in space group C2/c, lies 27 meV per atom below the crystal."]}, "run_times": {"this_property": ["Our DFT code, r²SCAN single point with density of states (5 atoms, 10×10×10 k-mesh, 19×19×19 k-mesh for the density of states): 54 s on 16 vCPUs (Intel Xeon)."]}}